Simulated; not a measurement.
{"formula": "LaAg4Sn2", "space_group": "P4_2/mnm", "property": "relaxed structure and formation energy", "method": {"name": "r²SCAN", "program": "dft", "known_error": "On alloys and other crystals with few anions or none in our tests, it missed measured formation enthalpies by 0.05 eV per atom and volumes by 1.5% on average. Its competing phases and elements may have used any of our builds. Put on one zero, their energies agreed within 0.13 meV per atom in nine of ten, but about one magnetic run in fifty ended in another state."}, "notes": ["A learned potential took the relaxation's first steps, and DFT finished it. No distortion of lower symmetry was looked for, except any that an order of spins or orbitals brings, so the crystal may be unstable against one.", "The values with spin–orbit coupling rest on a further run, with no atom moved. All the others leave it out.", "The hull is built from a list of measured and predicted phases of these elements, in the same method. Most of those were relaxed by a learned potential and then loosely by DFT, which in a few left the potential's cell as it was.", "In our tests the cohesive energies of 22 transition metals missed by 0.4 eV per atom on average, and a compound carries its elements' errors in proportion.", "The states at the Fermi level are averaged over about 0.1 eV.", "The formation energy is relative to double hcp La, fcc Ag and grey Sn.", "Our list of phases has no other structure of this formula, so none was compared.", "r²SCAN puts grey tin, the reference for Sn, about 0.1 eV per atom too far below white tin, the metal (against the real difference in Mehl et al., arXiv:2010.07168). So a metal's formation energy can be about 0.1 eV too high for each Sn atom, as our fit to measured intermetallics also finds, with a wide scatter. That changes its energy above the hull only where elemental Sn is a competing phase."], "caution": "Some of these results are doubtful; see the notes after them.", "structure": {"cell": {"a": 8.295, "c": 4.552}, "sites": [["La", "2a", 0, 0, 0], ["Ag", "8i", 0.1477, 0.5946, 0], ["Sn", "4f", 0.2866, 0.2866, 0]], "relaxed_in": "r²SCAN", "before_relaxation": {"source": "a calculated one from the Alexandria database", "space_group": "P4_2/mnm", "cell": {"a": 8.325, "c": 4.611}, "sites": [["La", "2a", 0, 0, 0], ["Ag", "8i", 0.1484, 0.5961, 0], ["Sn", "4f", 0.2864, 0.2864, 0]]}}, "values": {"formation_energy_eV_per_atom": -0.296, "energy_above_hull_meV_per_atom": 43, "cohesive_energy_eV_per_atom": 3.43, "band_gap_eV": 0.0, "states_at_fermi_level_per_eV_per_atom": 0.44, "unenhanced_sommerfeld_coefficient_mJ_per_K2_per_mol_of_atoms": 1.03, "density_g_per_cm3": 8.56, "volume_Å3_per_atom": 22.38, "magnetic_order": "none", "formation_energy_with_spin_orbit_eV_per_atom": -0.296, "band_gap_with_spin_orbit_eV": 0.0, "states_at_fermi_level_with_spin_orbit_per_eV_per_atom": 0.44, "dimensions_of_bonding": 3, "is_polar": false, "nearest_neighbours_Å": {"Ag–Sn": 2.8, "La–Sn": 3.36}, "neighbours": {"La": "6 Sn (2 at 3.36 and 4 at 3.38 Å) and 12 Ag (4 at 3.58 and 8 at 3.79 Å)", "Ag": "3 Sn (1 at 2.80 and 2 at 2.83 Å), 6 Ag (1 at 2.91, 1 at 3.02 and 4 at 3.07 Å) and 3 La (1 at 3.58 and 2 at 3.79 Å) [1 more Sn at 3.73 Å]", "Sn": "6 Ag (2 at 2.80 and 4 at 2.83 Å) and 3 La (1 at 3.36 and 2 at 3.38 Å)"}, "lowest_mixture_of_other_formulas": [{"formula": "LaAg2Sn2", "space_group": "I4/mmm", "share_of_atoms": 0.714, "formation_energy_eV_per_atom": -0.475, "structure_is_by_analogy": true}, {"formula": "Ag", "share_of_atoms": 0.286}], "energy_above_that_mixture_meV_per_atom": 43}, "notes_on_the_results": {"notes": ["In a separate calculation of its elastic constants at 0 K, a strain lowered the structure's energy, so it came out mechanically unstable. These values are for it undistorted.", "No lower state came from starting with parallel or opposed spins."]}, "run_times": {"relaxation_and_ground_state": ["The learned potential PET-MAD, first guess at the structure, which DFT may not use (14 atoms): 12 s on 4 vCPUs (AMD EPYC).", "r²SCAN single point, 7 runs (14 atoms): from 15 s (45 k-points, spin-polarised) to 46 s (300 k-points) on 4 vCPUs (Intel Xeon), summing to 3.6 min.", "r²SCAN single point, 3 runs (spin-polarised, light settings): from 11 s (14 atoms, 108 k-points) to 50 s (28 atoms, 54 k-points) on 16 vCPUs (Intel Xeon), summing to 1.7 min.", "r²SCAN relaxation (14 atoms, 128 k-points, 5 steps): 17 s on 16 vCPUs (Intel Xeon).", "r²SCAN single point with band energies (14 atoms, 160 k-points, bands at 93 k-points): 19 s on 16 vCPUs (Intel Xeon).", "r²SCAN single point with density of states (14 atoms, 64 k-points, 512-point k-mesh for the density of states): 8 s on 16 vCPUs (AMD EPYC).", "r²SCAN+SOC single point with density of states (14 atoms, 64 k-points, 512-point k-mesh for the density of states): 52 s on 16 vCPUs (Intel Xeon).", "Together these used 68 vCPU-minutes."]}}